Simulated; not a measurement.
{"formula": "Ni2TiIn", "space_group": "Fm-3m", "property": "shifts of the vibrations at Γ with pressure", "method": {"name": "harmonic modes at Γ, from force constants by perturbation theory in r²SCAN, in cells with 2% less and more volume, with the shape and atoms relaxed", "program": "The DFT code, with our own scripts for the modes and their slopes", "known_error": "In our only test on a metal, Sb, the slope was nearly twice the measured one, while in 14 insulators without moments, half of 62 measured slopes, all under 10 cm⁻¹ per GPa, were met within 0.4."}, "notes": ["A Grüneisen parameter is −d ln ν/d ln V, and a slope is that times the frequency over the bulk modulus, both at zero pressure and 0 K.", "In our tests, two codes' Grüneisen parameters differed by up to 0.15 for lines above 170 cm⁻¹, and mostly by up to 0.4 for those from 90 to 150, and none under 90 was compared. For a line near 90 cm⁻¹ that pressure softens fast, they were −5.9 and −4.4.", "In our tests on 20 non-magnetic metals in r²SCAN, 1.5 times the k-points along each axis changed the highest line's Grüneisen parameter by 3% or less in 18, and by 10 and 14% in the other two.", "The k-points can move a metal's low modes far: in our tests a denser mesh raised one by half in one metal, and made a large imaginary one real in another."], "caution": "Some of these results are doubtful; see the notes after them.", "values": {"highest_mode_slope_cm-1_per_GPa": 2.9, "highest_mode_gruneisen_parameter": 2.1, "least_gruneisen_parameter_of_modes_from_50_cm-1": 1.94, "modes": [{"frequency_cm-1": 112, "symmetry": "T2g", "allowed_in": "Raman", "gruneisen_parameter": 4.2, "slope_cm-1_per_GPa": 2.9, "kinetic_energy_and_motion": "Ni 100%"}, {"frequency_cm-1": 206, "symmetry": "T1u", "allowed_in": "infrared", "gruneisen_parameter": 1.94, "slope_cm-1_per_GPa": 2.4, "kinetic_energy_and_motion": "In 54%, Ni 46%"}, {"frequency_cm-1": 226, "symmetry": "T1u", "allowed_in": "infrared", "gruneisen_parameter": 2.1, "slope_cm-1_per_GPa": 2.9, "kinetic_energy_and_motion": "Ti 82%"}], "bulk_modulus_GPa": 164}, "structure": {"cell": {"a": 6.067}, "sites": [["Ni", "8c", 0.25, 0.25, 0.25], ["Ti", "4a", 0, 0, 0], ["In", "4b", 0.5, 0.5, 0.5]], "relaxed_in": "r²SCAN", "starting_structure": "a calculated one from the Materials Project"}, "ground_state": {"method": "r²SCAN", "program": "dft", "energy_above_hull_meV_per_atom": 22, "magnetic_order": "none"}, "notes_on_the_results": {"notes": ["If it's really a metal, free electrons largely hide the infrared lines.", "A separate calculation of its harmonic spectrum, by frozen waves, found no imaginary mode at its own wavevectors.", "The remaining notes are on the crystal's structure and ground state.", "Learned potentials relaxed some other structures of this formula and put them higher, and DFT didn't calculate them, so one may still be lower."]}, "run_times": {"this_property": ["r²SCAN relaxation in a fixed cell, 3 runs (4 atoms, 16×16×16 k-mesh, 1 step): 8 to 12 s each on 4 vCPUs (AMD EPYC), summing to 32 s.", "r²SCAN DFPT Γ-point phonons with their ground state, 3 runs (4 atoms, 15×15×15 k-mesh): 1.8 to 2.2 min each on 16 vCPUs (AMD EPYC), summing to 6.1 min.", "Together these used 1.7 vCPU-hours."]}}